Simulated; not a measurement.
{"formula": "TlMn3I8", "space_group": "R-3m", "property": "band gap", "method": {"name": "HSE06, without phonons or spin–orbit coupling", "program": "dft", "known_error": "In our tests HSE06 left no gap in two magnets that are measured to have one of about 1 eV or more."}, "notes": ["The calculation keeps the crystal's symmetry, so it could miss a gap that needs orbitals or charges to order, or atoms to pair.", "The remaining notes are on the crystal's structure and ground state.", "r²SCAN+U+rVV10 can choose the wrong magnetic order, or give one to a crystal that really has none."], "caution": "The crystal's structure or ground state is in some doubt; see the notes after the results.", "values": {"band_gap_eV": 0.0, "sizes_of_the_largest_moments_within_atomic_spheres_μB": {"Mn": 4.63, "Tl": 0.12}}, "structure": {"cell": {"a": 8.344, "c": 21.498}, "sites": [["Tl", "3a", 0, 0, 0], ["Mn", "9d", 0.5, 0, 0.5], ["I", "6c", 0, 0, 0.2451], ["I", "18h", 0.1698, 0.8302, 0.0915]], "relaxed_in": "r²SCAN+U+rVV10 (U = 1.7 eV on Mn)", "starting_structure": "a calculated one from the Alexandria database"}, "ground_state": {"method": "r²SCAN+U+rVV10", "program": "dft", "energy_above_hull_meV_per_atom": 40, "band_gap_eV": 0.0, "band_gap_with_spin_orbit_eV": 0.0, "magnetic_order": "ferromagnetic", "kind_of_order_is_decided_in_this_method": false}, "notes_on_the_results": {"notes": ["It isn't counted as a half-metal in HSE06: the minority spin has a gap of 2.50 eV, but the Fermi level lies at or beyond its lower edge.", "The remaining notes are on the crystal's structure and ground state.", "The magnetic order is undecided, since the lowest states are too close to rank with confidence.", "The ground state's Fermi level lies about 0.4 eV below a gap of about 2.1 eV, with 1 hole between them for every 12 atoms.", "The crystal comes out as a metal with its U, which suits insulators: a U favours moments, and an order of charges or orbitals that would open a gap can be missed."]}, "run_times": {"this_property": ["HSE06 single point with band energies (12 atoms, 50 k-points, bands at 4 k-points, spin-polarised): 1.9 min on 16 vCPUs (AMD EPYC).", "HSE06 single point with band energies (12 atoms, 50 k-points, bands at 4 k-points, spin-polarised): 1.7 min on 32 vCPUs (Intel Xeon).", "PBEsol+U single point, 2 runs (12 atoms, 9 k-points, spin-polarised): 8 to 15 s each on 4 vCPUs (Intel Xeon).", "PBEsol+U search for the lowest filling of the orbitals (12 atoms, 9 k-points, spin-polarised, light settings): 28 s on 4 vCPUs (Intel Xeon).", "Together these used 88 vCPU-minutes."]}}